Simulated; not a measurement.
{"title": "The residual resistivity of Zr2Si (CuAl2 type) with Si on sites of Zr, 6.2 for each 100 of all its sites, which is 9% of its Zr sites", "composition, at.%": {"Zr": 60.5, "Si": 39.5}, "the perfect crystal": "Zr2Si (CuAl2 type), I4/mcm (140)", "series": ["The residual resistivity of Zr2Si (CuAl2 type) with Si on sites of Zr", "The residual resistivity of Zr2Si (CuAl2 type) with defects, about 6 for each 100 of all the crystal's sites", "The residual resistivity of silicides with Si on sites of the other element, about 6 for each 100 of all the crystal's sites"], "method": "The Kubo–Greenwood formula, summed by our own script on the levels and velocities of plane-wave PAW DFT in VASP 6.6.1, in r²SCAN, PBEsol and LDA, all on structures that PBEsol relaxed at 400 eV on 2×2×2 k-points. Each method has one self-consistent run on each cell, on 8 other inequivalent k-points, at 400 eV, with a Gaussian smearing of 0.1 eV and the PBE PAW datasets Si and Zr_sv. The runs have no spin, and no moments were tried. A periodic cell conducts perfectly by itself, so each one's conductivity, as a mean over directions, was summed with an added scattering rate η of 0.1 to 0.5 eV (a Lorentzian's half width), and fitted to 1/(ρ + aη) + cη. The result is the cells' mean ρ, and the extrapolation is our own. The atoms are at rest, so it leaves out phonons, as well as grain boundaries, surfaces, spin–orbit coupling and localisation beyond the cell.", "structures found by": "Three supercells of different shapes each had 140 Zr and 70 Si sites. In each, 13 random Zr atoms were replaced by Si. Each cell was shaken and relaxed on the learned potential PET-MAD, and PBEsol then relaxed its atoms and its cell. The disorder is frozen in, and wasn't annealed. We didn't calculate whether the crystal would hold so much, or would hold it in this form, so a real film may instead have other defects, clusters or a second phase.", "our tests": "We compared about 680 of our results with about 3 defects for each 100 sites, in PBEsol, with the dilute limit by another method and program, which they needn't match exactly. In hosts with ample carriers, about 530 defects with no spin gave a median of 0.99 times that limit, with four fifths between 0.78 and 1.22 times, and all between 0.3 and 2.5. Another 70 weak scatterers, whose limit is under 5 µΩ·cm, gave 0.8 to 2.3 times, and 34 that were run with spin 0.2 to 1.9. In semimetals and other hosts with few carriers, 46 gave 0.1 to 3.3 times. That leaves out the cases that we call unresolved and ten whose guests lay in another place, and no larger amount was compared. The functionals share these errors, so their spread is no bound on them.", "lab check": "This method narrowly passed its lab check on crystals. r²SCAN (or PBEsol, for three with moments) was off by a factor of 1.32 on average, where our limit for passing is 1.35, against the measured residual resistivities of 21 crystals with 2 to 26% of vacancies or solutes. It gave 0.6 to 1.3 times the measured value, but 3.5 times for one nitride whose perfect crystal is unstable. It put in the right order all ten pairs that differ only in amount, and whose measured values differ by over 20%. None had interstitials or exchanged atoms, and none was of NiAl, TiN, Ru, Mo, Rh or Ir.", "results": {"r²SCAN": {"the residual resistivity, in µΩ·cm": 116, "the same from each cell alone, µΩ·cm": [105, 121, 121], "the same from η of 0.2 to 0.6 eV, µΩ·cm": 125, "the same for the perfect crystal, which should give zero, µΩ·cm": 9.2, "states at the Fermi level, per eV and atom": 0.46, "the perfect crystal's states there": 0.43}, "PBEsol": {"the residual resistivity, in µΩ·cm": 117, "the same from each cell alone, µΩ·cm": [109, 119, 123], "the same from η of 0.2 to 0.6 eV, µΩ·cm": 125, "the same for the perfect crystal, which should give zero, µΩ·cm": 10.0, "states at the Fermi level, per eV and atom": 0.52, "the perfect crystal's states there": 0.51}, "LDA": {"the residual resistivity, in µΩ·cm": 118, "the same from each cell alone, µΩ·cm": [111, 118, 123], "the same from η of 0.2 to 0.6 eV, µΩ·cm": 126, "the same for the perfect crystal, which should give zero, µΩ·cm": 10.0, "states at the Fermi level, per eV and atom": 0.53, "the perfect crystal's states there": 0.52}}, "the methods' range, as % of their mean": 2, "the resistivity over the number of defects for each 100 of all the sites, µΩ·cm": {"r²SCAN": 19, "PBEsol": 19, "LDA": 19}, "each element's rough share of the states at the Fermi level within the atoms' spheres, in r²SCAN, %": {"Zr": 92, "Si": 8}, "the relaxed cells, in PBEsol": {"density, g/cm³": 5.95, "the perfect crystal's density, g/cm³": 6.17, "swelling over the perfect crystal with as many sites, % by volume (unsure by 0.5 points or more)": -2.1, "the largest principal strain of any cell against the perfect crystal, at equal volumes, % (unsure by up to 2 points)": 1.2, "rms move of the atoms from their sites, Å": 0.11, "shortest and typical distance from an atom of the first element to the nearest of the second, Å": {"Si–Si": [2.5, 2.58], "Si–Zr": [2.69, 2.76], "Zr–Zr": [2.84, 2.93]}}, "the first cell": {"vectors, Å": [[-13.118, -6.627, 5.166], [-6.473, 13.087, -5.161], [-3.32, -9.866, -12.926]], "atoms, Å": [["Si", -17.54, -5.96, -10.44], ["Si", -19.73, -6.71, -9.03], ["Si", -6.58, -0.06, -11.61], ["Si", -14.1, -2.49, -12.83], ["Si", -16.35, -3.42, -11.64], ["Si", -16.41, -3.46, -9.09], ["Si", -11.92, 2.43, -12.93], ["Si", -13.06, -0.07, -14.17], ["Si", -13.09, -0.07, -11.61], ["Si", -16.42, -9.93, -6.48], ["Si", -16.42, -9.96, -3.87], ["Si", -13.13, -6.63, -9.08], ["Si", -13.14, -6.63, -6.48], ["Si", -9.85, -3.33, -11.62], ["Si", -9.83, -3.36, -9.03], ["Si", -9.86, -9.88, -6.45], ["Si", -16.3, 3.18, -9.0], ["Si", -6.57, -6.59, -9.01], ["Si", -6.56, -6.64, -6.43], ["Si", -19.59, -0.12, -9.04], ["Si", -19.58, -0.13, -6.44], ["Si", -14.36, -2.67, -7.76], ["Si", -16.43, -3.44, -6.41], ["Si", -16.43, -3.46, -3.89], ["Si", -10.91, -0.76, -7.82], ["Si", -13.1, 0.0, -9.03], ["Si", -13.09, -0.04, -6.43], ["Si", -9.74, 3.26, -11.56], ["Si", -9.83, 3.21, -9.01], ["Si", -13.11, -6.65, -3.88], ["Si", -13.12, -6.63, -1.32], ["Si", -7.47, -4.3, -5.17], ["Si", -9.86, -3.33, -6.47], ["Si", -9.89, -3.3, -3.89], ["Si", -6.57, -0.07, -9.01], ["Si", -6.56, -0.03, -6.45], ["Si", -6.55, -6.65, -3.8], ["Si", -13.01, 6.61, -6.44], ["Si", -3.3, -3.32, -6.43], ["Si", -3.29, -3.31, -3.86], ["Si", -6.45, 6.57, -9.03], ["Si", -6.46, 6.58, -6.43], ["Si", -15.22, 5.93, -5.25], ["Si", -16.36, 3.13, -6.42], ["Si", -16.39, 3.24, -3.92], ["Si", -15.71, 1.11, -2.6], ["Si", -14.24, -2.68, -2.63], ["Si", -16.45, -3.42, -1.29], ["Si", -3.25, 3.28, -3.91], ["Si", -11.94, 3.71, -5.15], ["Si", -12.99, -0.12, -3.87], ["Si", -13.01, -0.03, -1.32], ["Si", -7.23, 4.4, -7.73], ["Si", -9.74, 3.19, -6.46], ["Si", -9.76, 3.16, -3.86], ["Si", -13.14, -6.6, 1.26], ["Si", -13.12, -6.62, 3.86], ["Si", -8.75, -0.91, 0.02], ["Si", -9.87, -3.34, -1.33], ["Si", -9.88, -3.32, 1.26], ["Si", -6.57, -0.03, -3.87], ["Si", -6.51, 0.01, -1.31], ["Si", -9.78, 9.79, -6.45], ["Si", -9.76, 9.8, -3.82], ["Si", -16.35, 3.29, -1.32], ["Si", -19.71, -6.7, -11.68], ["Si", -13.02, 6.6, -3.9], ["Si", -13.1, 6.43, -1.37], ["Si", -13.09, -0.07, 1.24], ["Si", -16.4, -9.94, -9.1], ["Si", -7.25, 4.45, -2.55], ["Si", -9.86, 3.22, -1.29], ["Si", -13.14, -6.6, -11.66], ["Si", -6.45, 6.61, -3.9], ["Si", -9.79, -3.27, -14.19], ["Si", -13.14, -13.2, -9.08], ["Si", -13.12, -13.2, -6.48], ["Si", -9.81, -9.84, -11.61], ["Si", -9.86, -9.87, -9.04], ["Si", -3.25, 3.27, -1.31], ["Si", -6.57, -6.6, -11.63], ["Si", -9.78, 3.24, -16.78], ["Si", -9.72, 3.27, -14.22], ["Zr", -18.57, -2.35, -10.35], ["Zr", -18.61, -4.47, -7.79], ["Zr", -17.45, -7.7, -7.83], ["Zr", -15.33, 0.95, -12.9], ["Zr", -15.26, -1.21, -10.3], ["Zr", -14.11, -4.36, -10.36], ["Zr", -5.53, -8.83, -10.28], ["Zr", -10.85, 1.02, -15.43], ["Zr", -10.85, -1.08, -12.88], ["Zr", -15.4, -5.64, -7.81], ["Zr", -14.17, -8.88, -7.79], ["Zr", -15.38, -7.7, -5.18], ["Zr", -14.16, -10.96, -5.18], ["Zr", -12.08, -2.26, -10.25], ["Zr", -10.9, -5.56, -10.35], ["Zr", -12.12, -4.37, -7.76], ["Zr", -10.88, -7.62, -7.75], ["Zr", -8.8, 1.01, -12.89], ["Zr", -7.6, -2.3, -12.9], ["Zr", -8.84, -1.09, -10.27], ["Zr", -7.61, -4.37, -10.32], ["Zr", -8.79, -5.54, -7.68], ["Zr", -7.59, -8.86, -7.73], ["Zr", -8.79, -7.67, -5.11], ["Zr", -14.07, 2.2, -10.34], ["Zr", -5.54, -2.3, -10.33], ["Zr", -4.33, -5.56, -10.33], ["Zr", -5.54, -4.38, -7.67], ["Zr", -10.78, 5.47, -12.87], ["Zr", -12.09, -8.87, -5.16], ["Zr", -17.33, 0.9, -10.33], ["Zr", -18.56, 2.12, -7.75], ["Zr", -17.34, -1.18, -7.74], ["Zr", -15.29, 0.93, -7.7], ["Zr", -15.22, -1.2, -5.08], ["Zr", -14.15, -4.38, -5.18], ["Zr", -12.02, 4.25, -10.3], ["Zr", -10.89, 1.02, -10.32], ["Zr", -12.05, 2.2, -7.68], ["Zr", -2.24, -5.56, -7.73], ["Zr", -20.64, -2.37, -7.72], ["Zr", -8.69, 5.44, -10.21], ["Zr", -7.57, 2.2, -10.27], ["Zr", -12.07, -2.28, -5.27], ["Zr", -10.89, -5.57, -5.17], ["Zr", -12.09, -4.39, -2.63], ["Zr", -10.84, -7.66, -2.52], ["Zr", -8.82, 0.95, -7.75], ["Zr", -7.58, -2.33, -7.68], ["Zr", -8.8, -1.09, -5.2], ["Zr", -18.6, -2.35, -5.1], ["Zr", -17.46, -5.67, -5.18], ["Zr", -5.53, 2.21, -7.75], ["Zr", -4.34, -1.09, -7.74], ["Zr", -5.55, -2.28, -5.15], ["Zr", -4.3, -5.6, -5.11], ["Zr", -5.57, -4.3, -2.63], ["Zr", -10.85, 5.39, -7.59], ["Zr", -15.38, -5.64, -2.6], ["Zr", -14.17, -8.89, -2.59], ["Zr", -2.25, -1.06, -5.17], ["Zr", -20.66, 2.11, -5.15], ["Zr", -12.16, -8.89, -0.01], ["Zr", -17.32, 0.91, -5.11], ["Zr", -18.59, 2.16, -2.58], ["Zr", -17.35, -1.13, -2.59], ["Zr", -8.78, -5.52, -2.61], ["Zr", -14.11, 4.3, -7.5], ["Zr", -14.16, 2.06, -5.03], ["Zr", -15.26, -1.14, -0.19], ["Zr", -14.17, -4.39, -0.08], ["Zr", -10.82, 0.94, -5.22], ["Zr", -12.03, 2.18, -2.64], ["Zr", -10.81, -1.08, -2.56], ["Zr", -8.73, 7.51, -7.71], ["Zr", -8.67, 5.41, -5.13], ["Zr", -7.57, 2.21, -5.16], ["Zr", -12.14, -2.32, -0.09], ["Zr", -10.9, -5.53, -0.04], ["Zr", -12.08, -4.38, 2.56], ["Zr", -17.35, 5.45, -2.65], ["Zr", -8.81, 0.93, -2.54], ["Zr", -7.65, -2.25, -2.57], ["Zr", -7.6, -4.28, -0.01], ["Zr", -5.53, 4.3, -5.18], ["Zr", -4.33, 1.01, -5.15], ["Zr", -5.52, 2.26, -2.61], ["Zr", -4.32, -1.05, -2.58], ["Zr", -2.25, 1.03, -2.59], ["Zr", -1.06, -2.23, -2.58], ["Zr", -2.25, -1.04, 0.03], ["Zr", -7.54, 8.78, -5.14], ["Zr", -15.29, 7.52, -2.66], ["Zr", -14.12, 4.31, -2.83], ["Zr", -18.55, -4.46, -12.91], ["Zr", -14.16, 2.14, -0.09], ["Zr", -5.51, -2.25, 0.02], ["Zr", -10.78, 7.56, -5.13], ["Zr", -11.97, 8.74, -2.51], ["Zr", -10.88, 5.4, -2.69], ["Zr", -15.41, -5.63, -12.94], ["Zr", -10.81, 0.98, 0.0], ["Zr", -15.38, -7.68, -10.39], ["Zr", -14.15, -10.96, -10.42], ["Zr", -8.76, 7.52, -2.53], ["Zr", -12.08, -4.39, -13.01], ["Zr", -7.55, 2.28, -0.06], ["Zr", -18.59, 4.24, 0.0], ["Zr", -17.32, 0.96, -0.08], ["Zr", -8.79, -1.07, -15.51], ["Zr", -4.25, 5.53, -2.62], ["Zr", -12.08, -8.86, -10.41], ["Zr", -10.92, -12.1, -10.4], ["Zr", -12.09, -10.95, -7.78], ["Zr", -17.36, -1.17, -12.93], ["Zr", -8.81, -5.55, -12.97], ["Zr", -4.3, 1.03, 0.0], ["Zr", -8.81, -7.62, -10.32], ["Zr", -7.6, -10.91, -10.26], ["Zr", -18.65, -8.92, -10.39], ["Zr", -14.14, -2.3, 2.53], ["Zr", -5.53, -4.36, -12.94], ["Zr", -4.33, -7.61, -12.93], ["Zr", -15.37, -12.17, -7.78], ["Zr", -20.64, -2.37, -12.94], ["Zr", -21.84, -1.14, -10.34], ["Zr", -20.66, -4.44, -10.34]]}, "run_times": ["relaxations with the learned potential PET-MAD, and not DFT, 4 runs (210 atoms): 34 to 98 s each on 4 vCPUs (AMD EPYC, Intel Xeon).", "PBEsol relaxation, in VASP, 8 runs (210 atoms): 614 to 11,663 s each on 32 vCPUs (AMD EPYC, Intel Xeon).", "r²SCAN single point with optical matrix elements, in VASP, 6 runs (210 atoms): 3,179 to 8,784 s each on 32 vCPUs (AMD EPYC, Intel Xeon).", "PBEsol single point with optical matrix elements, in VASP, 6 runs (210 atoms): 2,322 to 5,308 s each on 32 vCPUs (AMD EPYC).", "LDA single point with optical matrix elements, in VASP, 6 runs (210 atoms): 2,732 to 9,860 s each on 32 vCPUs (AMD EPYC)."]}